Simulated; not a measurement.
{"formula": "CH3NH3AsO2·H2O", "space_group": "P2_1", "property": "surface energy and band edges", "of": {"face": "(1 0 0)", "termination": "half a plane of H, with half a plane of H at 0.22 Å, C (out of CN) at 0.60 Å, N (out of CN) at 1.04 Å, half a plane of H at 1.47 Å, half a plane of H at 1.61 Å and O at 2.44 Å beneath it as cut"}, "method": {"name": "r²SCAN+rVV10 on a slab, with HSE06 for the band edges that are marked so", "program": "dft", "known_error": "In our tests on ten faces, ionisation energies were on average 0.4 eV off in HSE06 and 0.8 in r²SCAN, and up to 1.1 and 1.7 too low (MgO), and seven faces' affinities 0.3 and 0.4 eV off on average, and up to 0.9 and 1.2; the surface energy is untested."}, "notes": ["Layers, chains or molecules can stay where the learned potential left them, with forces under the limit, so the outer atoms' moves are unsure.", "The cut isn't flat, but goes round some atoms.", "The cut breaks only hydrogen bonds, 4.2 H···O (1.95 Å) per nm², for the two new faces together.", "The slab is bare and stoichiometric. A learned potential (PET-OMat) chose its cut and starting positions, from which r²SCAN+rVV10 relaxed it, with its middle held. A reconstruction may have been missed.", "The remaining notes are on the crystal's structure and ground state.", "The gap in r²SCAN+rVV10 is typically 20 to 30% too narrow, by our tests."], "structure": {"cell": {"a": 5.411, "b": 4.652, "c": 10.226, "beta": 94.47}, "sites": [["C", "2a", 0.0411, 0, 0.1603], ["H", "2a", 0.1102, 1.0002, 0.3623], ["H", "2a", 0.1212, 0.4986, 0.9097], ["H", "2a", 0.149, 0.1939, 0.1462], ["H", "2a", 0.1491, 0.6806, 0.6899], ["H", "2a", 0.1453, 0.3096, 0.6904], ["H", "2a", 0.1549, 0.8116, 0.145], ["H", "2a", 0.4206, 0.0025, 0.85], ["H", "2a", 0.4989, 0.8283, 0.9804], ["As", "2a", 0.4371, 0.4883, 0.395], ["O", "2a", 0.3004, 0.9944, 0.6877], ["O", "2a", 0.4349, 0.1094, 0.4431], ["O", "2a", 0.4859, 0.5156, 0.0635], ["N", "2a", 0.0415, 0.4964, 0.7048]], "relaxed_in": "r²SCAN+rVV10", "starting_structure": "a measured one from the Crystallography Open Database", "slab": {"atoms": 84, "thickness_A": 16.2, "surface_cell": {"a": 4.65, "b": 10.23, "gamma": 90.0}}}, "values": {"surface_energy_J_per_m2": 0.25, "ionisation_energy_eV": 4.13, "electron_affinity_eV": -0.11, "ionisation_energy_hse06_eV": 4.59, "electron_affinity_hse06_eV": -0.56, "tensile_surface_stress_averaged_over_directions_N_per_m": 0.0, "outer_atoms_move_out_from_slab_middle_A": {"H": {"least": -0.19, "greatest": -0.04}}}, "ground_state": {"method": "r²SCAN+rVV10", "program": "dft", "energy_above_hull_meV_per_atom": 66, "magnetic_order": "none"}, "run_times": {"this_property": ["The learned potential PET-OMat, first guess at the structure, which DFT may not use (28 atoms): 9 s on 4 vCPUs (AMD EPYC).", "The learned potential PET-OMat, screening and relaxations of candidate slabs, 3 runs (at most 128 atoms): from 4.0 min (1 face) to 20 min (13 faces) on 16 vCPUs (AMD EPYC), summing to 30 min.", "r²SCAN+rVV10 relaxation in a fixed cell, 10 runs (cell with vacuum): from 28 s (84 atoms, 12 k-points, 5 steps) to 4.8 min (140 atoms, 8 k-points, 7 steps) on 16 vCPUs (Intel Xeon), summing to 13 min.", "r²SCAN+rVV10 single point, 20 runs: from 7 s (28 atoms, 60 k-points) to 60 s (140 atoms, 10 k-points, cell with vacuum) on 16 vCPUs, summing to 7.9 min.", "r²SCAN+rVV10 single point with band energies, 5 runs (cell with vacuum): from 45 s (84 atoms, 20 k-points, bands at 38 k-points) to 2.2 min (140 atoms, 10 k-points, bands at 22 k-points) on 16 vCPUs, summing to 6.4 min.", "r²SCAN+rVV10 single point with band energies, 2 runs (28 atoms, bands at 1 k-point): 19 s (24 k-points) and 22 s (32 k-points) on 4 vCPUs (Intel Xeon).", "HSE06 single point with band energies (28 atoms, 24 k-points, bands at 5 k-points): 16 s on 16 vCPUs (Intel Xeon).", "HSE06 single point, 5 runs (cell with vacuum): from 48 s (56 atoms, 9 k-points) to 2.0 min (84 atoms, 6 k-points) on 16 vCPUs, summing to 6.7 min.", "Together these used 17 vCPU-hours.", "These runs were for 5 cuts of its faces together."]}}